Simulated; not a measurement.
{"material": "amorphous SiO₂/largely crystalline HfO₂ with an oxide layer of 75% V and 25% Dy", "family": "dipole layers between amorphous silica and largely crystalline hafnia", "design": {"dopant": "V", "codopant": "Dy", "share": 25}, "added_cations_1e14_per_cm2": {"Dy": 1.81, "V": 5.44}, "method": "Learned potentials made this structure. NEP89 quenched the two films, and PET-MAD relaxed them, and then, with every mass set to 25 u, melted the middle of the stack at 5000 K, held it at 3200 K for 4.5 ps, cooled it to 1400 K in 9 ps and then to 100 K, and relaxed it. r²SCAN in our DFT code at 500 eV (PAW, Γ point, dipole correction) then relaxed it for up to 12 steps, towards 0.12 eV/Å. Atoms tagged 0 stayed where the potentials put them, and those tagged 2 moved as one body. The undoped stacks' and crystalline oxides' values were calculated beforehand in our DFT code, with the same PAW files. A threshold shift is the vacuum step of a blank, which is the same stack with a layer of HfO₂, less this stack's. The learned potential is poor for open 4f shells, so it melted Y in place of Dy, and only the DFT relaxation tells the two apart. There Dy is trivalent, with its 4f electrons held in the core, so their levels are left out of the gap.", "check_against_measurements": "This method missed its check: for six elements, differences between mean shifts were 0.32 V off, where 0.25 was allowed and predicting no change gives 0.44. That supports a large change's direction, and not its size. The other quantities are unchecked. Measured with Dy alone, in other stacks: about −0.25 V from a 1 nm cap, of which an unknown share reached the interface (Van Elshocht et al., Journal of Vacuum Science and Technology B 27, 209, 2009). No measured shift was compared for V.", "limits": "There is no silicon channel, gate metal or fixed charge, and the layer was put at the interface by hand. The potentials have no explicit long-range electrostatics. PET-MAD's energies favour large dipoles more than r²SCAN's do, so it probably exaggerates differences between layers. The slab's free faces can set its gap. The melt's height is fixed by an assumed volume for each oxide, which the added thickness mostly repeats.", "note": "This is one small glass. Its step scatters from glass to glass by 0.6 to 1.2 V, depending on the layer, so only the mean of many is a prediction. A state's shares are as our DFT code divides it among the atoms, and another division would give other shares.", "caution": "Some of these results are doubtful; see the notes after them.", "zero_of_the_shifts": "The blank only adds HfO₂ to HfO₂, which should shift nothing, yet its vacuum step lies 0.26 ± 0.05 V from that of the stack with no layer, for an unknown cause. So the zero of these shifts is unsure by about that much, and those from the blank were mostly more negative than the measured ones. This layer's mean shift is negative from the blank and positive from the stack with no layer, so the calculation doesn't show which way it moves a threshold.", "threshold_shift_of_all_cells_V": {"mean": -0.246, "standard_error": 0.07, "cells": 124, "mean_from_the_stack_with_no_layer": 0.017}, "r2SCAN": {"vacuum_step_hafnia_less_silica_eV": -0.229, "slab_gap_eV": 2.313, "highest_filled_state_shares": {"O": 0.95, "Si": 0.0, "Hf": 0.05, "Dy": 0.0, "V": 0.0}, "lowest_empty_state_shares": {"O": 0.23, "Si": 0.0, "Hf": 0.01, "Dy": 0.01, "V": 0.74}, "threshold_shift_V": -0.545, "largest_force_left_eV_per_angstrom": 0.088, "dopants": {"Dy": {"effective_coordination_number": 4.87, "oxygen_bond_angstrom": 2.244, "share_of_its_oxygens_on_Si": 0.1, "share_of_its_oxygens_on_Hf": 0.4}, "V": {"effective_coordination_number": 3.71, "oxygen_bond_angstrom": 1.72, "share_of_its_oxygens_on_Si": 0.0, "share_of_its_oxygens_on_Hf": 0.65}}, "Si_O_Si_bridges": 48, "oxygens_on_one_Si": 0, "O_O_bonds": 0}, "structure_from_the_learned_potentials": {"cell_angstrom": [10.5, 10.5, 30.0], "elements": "O O O O O O Si O O O O Si O Si O O O O O O Si Si O O O Si O O Si Si O O Si O O O Si Si O O O Si O Si O Si O O O O O Si Si Si O O Si Si O Si O Si O Si O O O Si O O O Si O O O Hf O O O Hf Hf Hf O O O Hf Hf O O O O O O O O O O O Hf O O Hf O Hf O Hf O O Hf Hf O O Hf O O Hf Hf Hf O O O O O Hf Hf Hf O O O O O O Hf O O O Hf Hf O O Hf Hf O O O O O Dy O V V O O O V Dy O O V O V O O O O O O O V O", "tags": "10001101011011010100010001101011110100110100101110011000110110110010001012112222121121221212222111111221211221212112211222212111121221121112221211111111111111111111111111", "positions_angstrom": [[0.943, 8.157, 12.921], [0.661, 9.747, 8.228], [6.392, 0.08, 5.963], [7.056, 6.276, 7.853], [9.265, 1.121, 11.818], [6.581, 4.412, 9.693], [3.548, 4.322, 8.475], [7.395, 2.482, 16.554], [1.014, 5.761, 5.605], [1.766, 9.224, 10.657], [6.12, 8.118, 12.678], [2.032, 4.522, 5.904], [4.061, 6.841, 11.71], [6.565, 9.379, 9.994], [0.21, 8.219, 6.11], [8.629, 2.099, 9.511], [8.786, 9.761, 6.953], [3.624, 5.369, 9.681], [6.623, 9.384, 8.378], [3.448, 2.837, 9.122], [7.683, 5.137, 8.784], [4.677, 8.318, 11.926], [4.848, 4.446, 7.506], [6.923, 8.059, 6.028], [3.56, 4.6, 5.252], [10.333, 6.04, 9.562], [5.002, 4.297, 11.738], [0.083, 6.417, 8.017], [1.561, 10.278, 9.461], [8.781, 2.547, 7.978], [7.469, 8.127, 10.528], [2.515, 4.716, 12.007], [1.89, 9.312, 12.262], [1.191, 4.516, 17.325], [0.452, 0.403, 5.85], [0.652, 2.907, 12.106], [10.4, 6.648, 6.407], [6.131, 1.59, 6.531], [0.646, 4.727, 10.119], [8.86, 7.552, 12.644], [1.228, 3.154, 5.455], [0.963, 4.458, 11.707], [7.602, 1.926, 7.09], [0.953, 1.858, 6.416], [0.126, 7.238, 10.613], [5.069, 4.354, 5.899], [8.768, 5.752, 9.792], [5.05, 9.09, 10.535], [7.276, 2.89, 11.653], [2.431, 1.623, 7.026], [10.278, 2.245, 7.47], [0.352, 1.382, 11.659], [7.988, 1.608, 10.913], [3.51, 1.493, 8.218], [5.62, 2.829, 5.579], [5.017, 1.381, 7.684], [7.391, 7.339, 11.976], [6.557, 4.326, 11.322], [8.871, 6.285, 5.92], [3.822, 5.31, 11.293], [0.852, 1.074, 10.159], [7.275, 6.494, 6.262], [7.144, 5.722, 11.92], [10.362, 7.125, 12.225], [2.263, 4.556, 7.516], [8.531, 4.134, 7.846], [7.038, 0.329, 10.615], [10.399, 9.663, 6.783], [6.222, 5.468, 5.507], [3.064, 0.186, 9.027], [7.814, 10.172, 17.13], [7.186, 9.444, 6.842], [8.876, 5.294, 14.987], [4.015, 10.232, 24.735], [0.13, 5.552, 12.583], [9.446, 7.853, 20.669], [9.251, 2.585, 22.734], [7.511, 7.792, 24.69], [7.517, 10.234, 24.738], [5.762, 3.833, 24.318], [5.938, 2.664, 20.54], [7.514, 1.174, 23.213], [3.883, 6.64, 21.087], [7.538, 1.334, 20.978], [4.012, 2.539, 24.685], [7.558, 0.169, 19.028], [4.017, 6.419, 23.212], [9.264, 0.055, 22.924], [8.886, 1.878, 18.776], [4.011, 4.982, 24.743], [0.518, 6.641, 21.024], [2.257, 2.579, 22.733], [0.517, 4.978, 24.748], [9.259, 7.833, 22.732], [5.766, 0.056, 22.921], [10.406, 4.172, 19.928], [3.916, 6.632, 16.664], [2.396, 5.265, 19.599], [2.058, 2.815, 17.393], [5.08, 0.974, 15.754], [0.24, 1.419, 21.042], [5.766, 9.084, 24.31], [5.76, 2.582, 22.73], [5.374, 2.706, 17.187], [7.512, 4.983, 24.747], [0.481, 5.685, 18.728], [7.61, 4.064, 20.691], [0.507, 2.536, 24.688], [9.261, 3.833, 24.322], [5.552, 7.739, 20.666], [5.766, 5.303, 22.928], [4.368, 1.316, 20.928], [7.514, 6.422, 23.218], [4.033, 9.073, 20.837], [5.704, 6.499, 14.679], [2.268, 9.081, 24.311], [0.518, 6.416, 23.215], [7.4, 5.464, 19.13], [8.883, 4.524, 17.668], [2.273, 7.828, 22.726], [7.506, 2.54, 24.691], [4.021, 7.789, 24.683], [9.265, 5.306, 22.935], [2.207, 8.104, 20.615], [4.014, 1.17, 23.21], [4.257, 0.02, 19.415], [5.909, 1.356, 18.834], [7.479, 6.916, 20.97], [0.539, 9.147, 21.048], [0.522, 7.787, 24.682], [2.422, 1.84, 15.695], [2.265, 5.301, 22.925], [9.265, 9.085, 24.316], [1.183, 0.312, 12.687], [2.482, 9.802, 15.337], [0.515, 10.228, 24.741], [9.279, 2.856, 20.67], [0.447, 0.16, 19.581], [4.407, 4.03, 20.779], [2.262, 0.053, 22.922], [0.513, 1.168, 23.215], [2.263, 3.832, 24.318], [1.596, 7.504, 18.741], [5.766, 7.831, 22.726], [8.436, 7.855, 15.573], [10.064, 2.368, 16.111], [2.286, 9.958, 19.429], [2.188, 7.97, 16.721], [3.942, 9.504, 17.391], [4.003, 5.006, 19.495], [5.427, 5.942, 16.128], [9.122, 6.65, 19.062], [0.058, 9.514, 16.591], [5.477, 6.252, 19.241], [3.645, 0.324, 16.286], [0.688, 0.623, 15.092], [6.217, 3.802, 18.703], [7.042, 6.149, 17.096], [8.852, 6.211, 16.267], [6.128, 9.334, 19.505], [8.917, 9.442, 16.008], [3.777, 3.848, 18.103], [10.485, 6.629, 16.727], [9.154, 9.563, 19.525], [3.666, 1.433, 17.816], [5.236, 4.204, 15.919], [9.088, 10.395, 14.663], [0.956, 1.472, 18.208], [8.88, 2.83, 17.196], [3.46, 9.159, 12.657]]}, "structure_after_r2SCAN": {"cell_angstrom": [10.5, 10.5, 30.0], "elements": "O O O O O O Si O O O O Si O Si O O O O O O Si Si O O O Si O O Si Si O O Si O O O Si Si O O O Si O Si O Si O O O O O Si Si Si O O Si Si O Si O Si O Si O O O Si O O O Si O O O Hf O O O Hf Hf Hf O O O Hf Hf O O O O O O O O O O O Hf O O Hf O Hf O Hf O O Hf Hf O O Hf O O Hf Hf Hf O O O O O Hf Hf Hf O O O O O O Hf O O O Hf Hf O O Hf Hf O O O O O Dy O V V O O O V Dy O O V O V O O O O O O O V O", "tags": "10001101011011010100010001101011110100110100101110011000110110110010001012112222121121221212222111111221211221212112211222212111121221121112221211111111111111111111111111", "positions_angstrom": [[0.901, 8.123, 12.889], [0.661, 9.747, 8.228], [6.392, 0.08, 5.963], [7.056, 6.276, 7.853], [9.256, 1.131, 11.83], [6.576, 4.41, 9.683], [3.548, 4.322, 8.475], [6.789, 2.045, 16.207], [1.014, 5.761, 5.605], [1.777, 9.205, 10.658], [6.087, 8.085, 12.717], [2.032, 4.522, 5.904], [4.035, 6.861, 11.67], [6.554, 9.38, 10.002], [0.21, 8.219, 6.11], [8.637, 2.098, 9.512], [8.786, 9.761, 6.953], [3.613, 5.376, 9.672], [6.623, 9.384, 8.378], [3.448, 2.837, 9.122], [7.683, 5.137, 8.784], [4.656, 8.32, 11.95], [4.848, 4.446, 7.506], [6.923, 8.059, 6.028], [3.56, 4.6, 5.252], [10.326, 6.026, 9.555], [4.979, 4.292, 11.708], [0.083, 6.417, 8.017], [1.566, 10.263, 9.467], [8.781, 2.547, 7.978], [7.44, 8.124, 10.548], [2.496, 4.739, 12.0], [1.86, 9.291, 12.272], [0.618, 4.161, 17.105], [0.452, 0.403, 5.85], [0.656, 2.896, 12.071], [10.4, 6.648, 6.407], [6.131, 1.59, 6.531], [0.641, 4.718, 10.104], [8.834, 7.523, 12.645], [1.228, 3.154, 5.455], [0.954, 4.447, 11.694], [7.602, 1.926, 7.09], [0.953, 1.858, 6.416], [0.104, 7.233, 10.596], [5.069, 4.354, 5.899], [8.763, 5.747, 9.794], [5.047, 9.115, 10.572], [7.263, 2.886, 11.64], [2.431, 1.623, 7.026], [10.278, 2.245, 7.47], [0.347, 1.374, 11.643], [7.983, 1.61, 10.911], [3.51, 1.493, 8.218], [5.62, 2.829, 5.579], [5.017, 1.381, 7.684], [7.356, 7.327, 11.993], [6.537, 4.32, 11.315], [8.871, 6.285, 5.92], [3.808, 5.322, 11.289], [0.844, 1.059, 10.146], [7.275, 6.494, 6.262], [7.122, 5.716, 11.902], [10.325, 7.094, 12.2], [2.263, 4.556, 7.516], [8.531, 4.134, 7.846], [7.048, 0.326, 10.601], [10.399, 9.663, 6.783], [6.222, 5.468, 5.507], [3.064, 0.186, 9.027], [6.974, 9.826, 16.865], [7.186, 9.444, 6.842], [8.407, 5.048, 14.788], [3.302, 9.657, 24.492], [0.097, 5.527, 12.565], [8.722, 7.376, 20.427], [8.538, 2.011, 22.49], [6.798, 7.217, 24.446], [6.804, 9.66, 24.495], [5.049, 3.258, 24.074], [5.251, 2.122, 20.322], [6.8, 0.6, 22.969], [3.122, 6.05, 20.777], [6.834, 0.783, 20.733], [3.299, 1.964, 24.442], [6.824, -0.345, 18.819], [3.304, 5.845, 22.968], [8.551, -0.519, 22.681], [8.212, 1.335, 18.513], [3.298, 4.408, 24.5], [-0.179, 6.159, 20.744], [1.544, 2.004, 22.489], [-0.196, 4.404, 24.504], [8.546, 7.258, 22.489], [5.053, -0.518, 22.677], [9.42, 3.767, 19.677], [3.446, 6.295, 16.337], [1.52, 4.302, 19.616], [1.511, 2.489, 17.332], [4.386, 0.613, 15.474], [-0.533, 0.821, 20.792], [5.053, 8.51, 24.067], [5.047, 2.008, 22.486], [4.811, 2.293, 16.95], [6.799, 4.409, 24.504], [-0.172, 5.195, 18.566], [6.848, 3.507, 20.596], [-0.206, 1.962, 24.445], [8.548, 3.259, 24.079], [4.868, 7.17, 20.395], [5.052, 4.729, 22.684], [3.65, 0.768, 20.705], [6.801, 5.848, 22.974], [3.322, 8.514, 20.573], [5.28, 6.031, 14.404], [1.555, 8.507, 24.067], [-0.195, 5.842, 22.972], [6.786, 4.905, 18.977], [8.309, 4.101, 17.349], [1.56, 7.254, 22.482], [6.793, 1.966, 24.447], [3.308, 7.215, 24.44], [8.552, 4.732, 22.692], [1.492, 7.63, 20.395], [3.301, 0.596, 22.967], [3.557, -0.508, 19.184], [5.192, 0.84, 18.625], [6.8, 6.384, 20.738], [-0.178, 8.673, 20.704], [-0.191, 7.213, 24.439], [1.737, 1.438, 15.626], [1.552, 4.726, 22.682], [8.552, 8.511, 24.072], [1.095, 0.259, 12.662], [1.802, 9.408, 15.228], [-0.198, 9.654, 24.498], [8.549, 2.282, 20.449], [-0.273, -0.317, 19.201], [3.771, 3.499, 20.654], [1.549, -0.522, 22.678], [-0.2, 0.594, 22.972], [1.55, 3.258, 24.074], [1.294, 6.734, 18.59], [5.054, 7.257, 22.482], [7.84, 7.509, 15.592], [9.454, 1.924, 15.977], [1.56, 9.388, 19.017], [1.765, 7.542, 16.634], [3.415, 9.104, 17.152], [3.149, 4.508, 19.513], [4.922, 5.509, 15.856], [8.456, 6.208, 18.795], [-0.696, 9.42, 16.713], [4.857, 5.629, 19.082], [2.995, -0.024, 16.103], [0.047, 0.231, 14.947], [5.828, 3.183, 18.432], [6.437, 5.677, 16.905], [8.32, 5.818, 16.16], [5.438, 8.792, 19.305], [8.243, 9.122, 15.944], [3.29, 3.48, 17.987], [9.93, 6.313, 16.616], [8.402, 9.045, 19.261], [3.046, 1.008, 17.632], [4.612, 3.779, 15.689], [8.505, 9.939, 14.516], [0.395, 1.326, 18.331], [8.216, 2.379, 16.986], [3.43, 9.154, 12.68]]}, "notes_on_the_results": {"known_limit": "Where our DFT code holds a lanthanide's 4f shell in the core, it uses pslibrary's PAW files with an added f projector. That projector was set by agreement with VASP, so a repeat in VASP isn't wholly independent. "}, "run_times": ["melt and quench of 2 cells with the learned potential PET-MAD, 64 runs (170 atoms): 2,067 to 5,485 s each on 4 vCPUs (AMD EPYC, Intel Xeon).", "r²SCAN relaxation in our DFT code, 127 runs (170 atoms): 118 to 1,572 s each on 16 vCPUs (AMD EPYC, Intel Xeon).", "HSE06 single point in our DFT code, 4 runs (170 atoms): 917 to 1,765 s each on 16 vCPUs (AMD EPYC, Intel Xeon)."]}